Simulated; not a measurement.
{"formula": "Zr4GaGe", "space_group": "I422", "property": "optical response and colour of a metal", "method": {"name": "r²SCAN", "program": "dft", "known_error": "In our tests on 21 metals, its reflectance near 633 nm missed the measured one by 4 percentage points in the median, but by 19 to 28 in copper, TiN and AuAl₂, and in an earlier test by 38 in VN."}, "notes": ["The spectrum is that of independent particles, without local fields or spin–orbit coupling. The free electrons' damping isn't calculated, but taken as 0.1 eV. The transitions between bands are smeared by 0.1 eV, and their lifetimes, which would smooth peaks and dips, are left out.", "A reflectance is a flat surface's at normal incidence, and the colour is that of its mirror reflection in daylight. They and ε are means over polarisations. The film is free-standing and has that mean ε, and the sunlight is AM1.5G. The sphere is far smaller than the wavelength, and a value for a range is a mean over photon energy.", "The lowest plasmon is taken as the first energy at which ε₁ rises through zero with an ε₂ under 2, or under 5 if that zero is sharp. The strongest peak of energy loss can lie far higher. Over 8 eV ε₁ often grazes zero, so the plasmon can be many eV wide, and another zero could have counted. Its energy hasn't been tested against measurement."], "caution": "The crystal's structure or ground state is in some doubt; see the notes after the results.", "values": {"unscreened_plasma_energy_of_free_electrons_eV": 3.65, "least_unscreened_plasma_energy_over_polarisations_eV": 3.28, "polarisation_of_plasmon_and_onset": "along c", "lowest_plasmon_eV": 16.78, "interband_onset_eV": null, "reflectance_percent": {"450 nm": 49, "550 nm": 48, "633 nm": 50, "650 nm": 50}, "permittivity_at_633_nm": {"ε1": 3.1, "ε2": 17}, "interband_ε2": {"0.5 eV": 56, "0.75 eV": 40, "1 eV": 31, "1.25 eV": 21, "1.5 eV": 17, "2 eV": 16, "3 eV": 14, "5 eV": 10}, "colour_CIELAB": {"L*": 75, "a*": 2, "b*": -1, "C*": 2}, "sunlight_absorbed_by_an_opaque_piece_percent": 45, "daylight_through_a_10_nm_film_percent": 27, "width_of_hyperbolic_range_eV": 0.0, "absorption_of_a_small_sphere_in_water_um2_per_um3": {"400 to 700 nm": 15, "700 to 1350 nm": 6.2}, "mean_interband_ε2_from_800_to_2500_nm": 31}, "structure": {"cell": {"a": 6.689, "c": 5.413}, "sites": [["Zr", "8j", 0.1549, 0.6549, 0.25], ["Ga", "2a", 0, 0, 0], ["Ge", "2b", 0, 0, 0.5]], "relaxed_in": "r²SCAN", "starting_structure": "a guess, made by putting other elements into another crystal's structure, and relaxing or resizing it with learned potentials"}, "ground_state": {"method": "r²SCAN", "program": "dft", "energy_above_hull_meV_per_atom": 0, "magnetic_order": "none"}, "notes_on_the_results": {"notes": ["The free electrons' plasma energy is 3.65 eV (3.3 across c and 4.3 along c). The plasmon is given for light polarised along c, where the crystal conducts best. That polarisation's ε₁ first rises through zero at 2.34 eV, but with an ε₂ of 11 that is too damped to count as a plasmon. The lowest zero that is sharp, or has little loss, is the plasmon at 16.78 eV.", "Up to 8 eV, the mean ε₂ of the transitions between bands has a local peak of 12 at 5.6 eV. For light polarised along c, the ε₂ of the transitions between bands is already over 1 at 0.3 eV, the lowest energy that is looked at, so no onset is given. A clear window, in which it stays under 1 just above the plasmon, is looked for only where the plasmon lies under 5 eV.", "At 633 nm, by axis, ε is 6.6 + 18i across c and −4.1 + 14i along c. Depending on the polarisation, it reflects 47% across c and 55% along c, a contrast of 7 points by the unrounded values.", "The absorption of a small sphere of it in water has no strong, clear peak between 0.5 and 5 eV, but rises to 39 μm² per μm³ by 5 eV. The sphere's plasmon needs ε₁ near −3.5 and a small ε₂.", "From 0.95 eV to 2.33 eV, ε₁ is negative for one polarisation and positive for another, and that is the widest of several such stretches. But to count as hyperbolic it has to be larger in size than ε₂ in both, and no such range is 0.05 eV wide. Within that stretch it comes nearest at 1.67 eV, where ε is 5.3 + 18i across c and −4.0 + 13i along c.", "The remaining notes are on the crystal's structure and ground state.", "Learned potentials relaxed some other structures of this formula and put them higher, and DFT didn't calculate them, so one may still be lower."]}, "run_times": {"this_property": ["r²SCAN single point with independent-particle optics (6 atoms, 8×8×8 k-mesh, 94 bands, k·p interpolation between the k-points): 53 s on 4 vCPUs (AMD EPYC)."]}}